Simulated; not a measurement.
{"formula": "IrPt3Zn4", "space_group": "P4/mmm", "property": "orbital make-up of the electronic states", "method": {"name": "r²SCAN, with Löwdin's projections of the states", "program": "our DFT code", "known_error": "In our tests on 61 crystals, our DFT code and VASP agreed within 0.05 eV on a centre and 1 point on a share nine times in ten, but another choice of orbitals often changes a share by 10 to 60% of itself, and typically moves a centre by 0.1 eV, or by 0.3 for an early metal's d and 0.7 for a metal's p."}, "notes": ["Our DFT code projects the states on free atoms' orbitals, made orthogonal by Löwdin's method, and our own script averages over energy, so counts and shares are approximate.", "A shell's centre is the mean energy of the middle 80% of its filled states, over all its element's atoms, and its marks are the means around their 10% and 90% points. Its count includes its share of the bonds, so a formally empty shell has one too.", "In our tests against measurement (in arXiv:1505.05245 and arXiv:2007.11150), r²SCAN put the d states of Zn and Cd 1.6 to 3.2 eV too high.", "Energies are from the Fermi level, and states are counted down to −12 eV, or −17 for Zn 3d. A shell may have gaps between its marks, so its centre is a mean and needn't be a level. Weight in a distant band can pull a mark far out, and the centre too.", "Densities of states are of both spins, and are converged to about 5%, except beside narrow peaks and in dips. Those at the Fermi level are averaged over about 0.1 eV, so beside a steep edge they take in its tail.", "The rest of the states lies in shells that aren't named, such as most elements' outer s, or in no orbital, as between the atoms. Most metals' empty p shells aren't projected on, so their neighbours' counts and shares take in part of that weight.", "These states are calculated without spin–orbit coupling, which would split Ir 5d and Pt 5d."], "structure": {"cell": {"a": 2.852, "c": 13.807}, "sites": [["Ir", "1a", 0, 0, 0], ["Pt", "1b", 0, 0, 0.5], ["Pt", "2g", 0, 0, 0.2482], ["Zn", "2h", 0.5, 0.5, 0.1215], ["Zn", "2h", 0.5, 0.5, 0.3734]], "relaxed_in": "r²SCAN", "starting_structure": "a calculated one from the Alexandria database"}, "values": {"filled_shells": {"Ir 5d": {"electrons_per_atom": 8.4, "centre_eV": -2.33, "lower_mark_eV": -5.5, "upper_mark_eV": -0.5}, "Pt 5d": {"electrons_per_atom": 9.3, "centre_eV": -3.29, "lower_mark_eV": -6.1, "upper_mark_eV": -1.5}, "Zn 3d": {"electrons_per_atom": 10.0, "centre_eV": -7.24, "lower_mark_eV": -7.8, "upper_mark_eV": -6.1}}, "states_at_the_fermi_level_per_eV_per_atom": 0.3, "mean_states_per_eV_per_atom_in_ranges_from_the_fermi_level": {"−1.5 to 0 eV": 0.63, "−0.3 to 0 eV": 0.38, "0 to 0.3 eV": 0.28, "0 to 1.5 eV": 0.24}, "shares_at_the_fermi_level_percent": {"Ir 5d": 37, "Pt 5d": 22, "Zn 3d": 2, "the rest": 38}, "states_at_the_fermi_level_per_eV_per_atom_of_its_element": {"Ir 5d": 0.9, "Pt 5d": 0.18, "Zn 3d": 0.013}}, "ground_state": {"method": "r²SCAN", "program": "our DFT code", "energy_above_hull_meV_per_atom": 28, "magnetic_order": "none"}, "notes_on_the_results": {"notes": ["Within 1.5 eV of the Fermi level the density of states, per eV and atom and averaged over about 0.1 eV, is highest (0.86) at the lower end of that range. Within 1.5 eV of the Fermi level it is lowest (0.18) at +0.80 eV."]}, "run_times": {"this_property": ["Our DFT code, r²SCAN single point with density of states (8 atoms, 432 k-points, 2,645-point k-mesh for the density of states): 13 s on 16 vCPUs (AMD EPYC)."]}}